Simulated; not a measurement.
{"formula": "V6O5F19", "space_group": "P1", "property": "relaxed structure and formation energy", "method": {"name": "r²SCAN+U+rVV10 (U = 1 eV on V)", "program": "dft", "known_error": "On oxides and halides with a U in our tests, it missed measured formation enthalpies by 0.03 eV per atom and volumes by 2% on average; but in 131 F-rich crystals, r²SCAN+rVV10, mostly without a U, made every volume smaller than the measured one, by 6% on average. Its competing phases and elements may have used any of our builds. Put on one zero, their energies agreed within 0.13 meV per atom in nine of ten, but about one magnetic run in fifty ended in another state."}, "notes": ["The energies of the metals with a U, and of O₂, F₂ and Cl₂, each have a shift that is fitted to measured formation enthalpies.", "In our tests on fluorides of Cr and Co, the method favoured the metal's higher valence by about 0.2 eV per metal atom, which bears on the energy above the hull.", "A label such as V1 counts that element's sites, in the structure's order.", "The formation energy is relative to V's fitted energy, O₂'s fitted energy and F₂'s fitted energy.", "Its gap is called direct or indirect in the zone of the magnetic cell, which is twice as large as the crystal's primitive cell and folds its bands.", "In our tests on five chlorides and bromides, the gap in r²SCAN with a U was up to 1.5 eV too narrow. We have tested no fluoride, whose gap may be several eV too narrow.", "r²SCAN+U+rVV10 can choose the wrong magnetic order, or give one to a crystal that really has none.", "A U can give moments to a compound with one d electron that really has none, as it does the metal SrVO₃, and VO₂, whose ions really pair."], "caution": "Some of these results are doubtful; see the notes after them.", "values": {"formation_energy_eV_per_atom": -2.732, "energy_above_hull_meV_per_atom": 15, "band_gap_eV": 1.82, "gap_is_direct": true, "least_direct_gap_eV": 1.82, "density_g_per_cm3": 3.48, "volume_Å3_per_atom": 11.88, "magnetic_order": "antiferromagnetic", "kind_of_order_is_decided_in_this_method": true, "net_moment_μB_per_formula_unit": 0.0, "dimensions_of_bonding": 2, "is_polar": true, "nearest_neighbours_Å": {"V–O": 1.59, "V–F": 1.73}, "neighbours": {"V1, V3, V4 and V6": "2 O (1 at 1.60 and 1 at 2.06 to 2.10 Å) and 4 F (3 at 1.74 to 1.77 and 1 at 2.31 to 2.42 Å) [VO₂F₄ octahedron, uneven bonds, angles 75 to 105°]", "V2": "1 O at 1.59 Å and 5 F (4 at 1.74 to 1.91 and 1 at 2.31 Å) [VOF₅ octahedron, uneven bonds, angles 76 to 104°]", "V5": "5 F at 1.73 to 1.96 Å and 1 O at 2.11 Å [VF₅O octahedron, uneven bonds, angles 82 to 98°]", "O1, O2, O3, O4 and O5": "2 V (1 at 1.59 to 1.60 and 1 at 2.06 to 2.11 Å) (176 to 179° apart)", "F1, F2, F3, F8, F9, F10, F11, F12, F13, F17, F18 and F19": "1 V at 1.73 to 1.74 Å", "F4, F5, F6, F15 and F16": "2 V (1 at 1.76 to 1.79 and 1 at 2.31 to 2.42 Å) (160 to 179° apart)", "F7 and F14": "2 V at 1.89 to 1.96 Å (169 to 171° apart)"}, "shortest_distances_of_other_pairs_Å": {"V–V": 3.66}, "lowest_mixture_of_other_formulas": [{"formula": "VOF3", "space_group": "P2_1/c", "share_of_atoms": 0.833, "formation_energy_eV_per_atom": -2.7, "structure_is_from": "our own calculations"}, {"formula": "VF4", "space_group": "P2_1/c", "share_of_atoms": 0.167, "formation_energy_eV_per_atom": -2.982}], "energy_above_that_mixture_meV_per_atom": 15}, "structure": {"cell": {"a": 5.477, "b": 5.464, "c": 12.217, "alpha": 77.1, "beta": 89.86, "gamma": 88.96}, "sites": [["V", "1a", 0, 0, 0], ["V", "1a", 0.0299, 0.3085, 0.3331], ["V", "1a", 0.1571, 0.6742, 0.6663], ["V", "1a", 0.5028, 0.5509, 1.0001], ["V", "1a", 0.556, 0.8343, 0.3331], ["V", "1a", 0.6602, 0.2251, 0.6664], ["O", "1a", 0.2908, 0.7566, 1.0003], ["O", "1a", 0.3695, 0.4688, 0.6661], ["O", "1a", 0.7915, 0.7995, -0.0003], ["O", "1a", 0.8242, 0.1064, 0.3331], ["O", "1a", 0.8688, 0.4257, 0.6664], ["F", "1a", 0.0749, 0.6221, 0.8071], ["F", "1a", 0.0814, 0.292, 0.4748], ["F", "1a", 0.0833, 0.9566, 0.1405], ["F", "1a", 0.3226, 0.9464, 0.6666], ["F", "1a", 0.3278, 0.6027, 0.3331], ["F", "1a", 0.3371, 0.2788, 1.0001], ["F", "1a", 0.3067, 0.0958, 0.3335], ["F", "1a", 0.5765, 0.1296, 0.8067], ["F", "1a", 0.5826, 0.7961, 0.4771], ["F", "1a", 0.5875, 0.4619, 0.1407], ["F", "1a", 0.5766, 0.2684, 0.526], ["F", "1a", 0.5816, 0.9409, 0.1892], ["F", "1a", 0.5848, 0.6027, 0.8593], ["F", "1a", 0.8194, 0.5916, 0.3329], ["F", "1a", 0.8275, 0.945, 0.6669], ["F", "1a", 0.8327, 0.2801, -0.0004], ["F", "1a", 1.0734, 0.7644, 0.5256], ["F", "1a", 1.0818, 0.4327, 0.1914], ["F", "1a", 1.0839, 0.0959, 0.8598]], "relaxed_in": "r²SCAN+U+rVV10 (U = 1 eV on V)", "before_relaxation": {"source": "a calculated one from the Materials Project", "space_group": "P1", "cell": {"a": 5.397, "b": 5.588, "c": 14.82, "alpha": 79.48, "beta": 89.85, "gamma": 88.52}, "sites": [["V", "1a", 0, 0, 0], ["V", "1a", 0.0187, 0.3189, 0.3308], ["V", "1a", 0.1134, 0.6884, 0.6552], ["V", "1a", 0.5023, 0.5737, 0.9885], ["V", "1a", 0.5446, 0.8551, 0.3269], ["V", "1a", 0.6184, 0.2321, 0.6672], ["O", "1a", 0.3216, 0.8216, 0.9716], ["O", "1a", 0.3456, 0.5031, 0.6384], ["O", "1a", 0.8236, 0.7593, 0.0164], ["O", "1a", 0.8414, 0.0803, 0.3497], ["O", "1a", 0.846, 0.409, 0.6851], ["F", "1a", 0.1107, 0.6592, 0.7758], ["F", "1a", 0.1315, 0.3445, 0.4401], ["F", "1a", 0.1531, 0.9959, 0.1059], ["F", "1a", 0.2559, 0.9802, 0.6347], ["F", "1a", 0.2724, 0.6871, 0.3039], ["F", "1a", 0.2816, 0.3525, 0.97], ["F", "1a", 0.3224, 0.1639, 0.305], ["F", "1a", 0.4551, 0.1681, 0.7724], ["F", "1a", 0.4882, 0.8423, 0.4454], ["F", "1a", 0.5047, 0.487, 0.1093], ["F", "1a", 0.6111, 0.2565, 0.5467], ["F", "1a", 0.6471, 0.9293, 0.2119], ["F", "1a", 0.6533, 0.5843, 0.8817], ["F", "1a", 0.7574, 0.5591, 0.3508], ["F", "1a", 0.7624, 0.9302, 0.6858], ["F", "1a", 0.7774, 0.2342, 0.0184], ["F", "1a", 0.9497, 0.7421, 0.5496], ["F", "1a", 0.9834, 0.4401, 0.2133], ["F", "1a", 0.9982, 0.0971, 0.8796]]}}, "notes_on_the_results": {"notes": ["DFT reaches this structure both by itself and after a learned potential has taken the relaxation's first steps. No distortion of lower symmetry was looked for, except any that an order of spins or orbitals brings, so the crystal may be unstable against one.", "The hull is built from a list of measured and predicted phases of these elements, in the same method. Most of those were relaxed by a learned potential and then loosely by DFT, which in a few left the potential's cell as it was. Where a further search of such a phase's structure and magnetic order ended lower and lowers the hull, that result counts.", "The crystal's relaxation moved far from the starting structure.", "Through their 2 O and 4 F, V1, V3, V4 and V6 each share corners with 4 V (V–O/F–V 160 to 177°). Through their 1 O and 5 F, V2 and V5 each share corners with 4 V (V–O/F–V 169 to 179°).", "The strongest bonds, judged by their lengths, form layers, and the shortest contact between those is F–F at 2.75 Å.", "Another structure of this formula, one from the Materials Project in space group P1 too, lies 4 meV per atom above the crystal, which counts as a tie, and its volume is about 3% larger.", "Occupations of the d shells' natural orbitals, out of 1 for each spin, with U = 1 eV on V: V1, 0.35, 0.33, 0.31, 0.30, 0.22 in both spins; V2, majority 0.36, 0.34 × 2, 0.28, 0.21 and minority 0.36, 0.33, 0.29 × 2, 0.21; V3, 0.35, 0.33, 0.31, 0.29, 0.23 in both spins; V4, 0.35, 0.33, 0.31, 0.29, 0.23 in both spins. Other sites are left out.", "The electrons with a U may settle in several states, and this is the lowest that a search found in this cell."]}, "run_times": {"relaxation_and_ground_state": ["The learned potential PET-OMat, first guess at the structure, which DFT may not use (30 atoms): 19 s on 4 vCPUs (AMD EPYC).", "r²SCAN+U+rVV10 single point, 24 runs: from 10 s (30 atoms, 32 k-points, light settings) to 99 s (60 atoms, 36 k-points, spin-polarised, light settings) on 16 vCPUs (AMD EPYC), summing to 14 min.", "r²SCAN+U+rVV10 search for the lowest filling of the orbitals, 3 runs (spin-polarised, light settings): from 21 s to 43 s (both of those: 30 atoms, 9 k-points) on 16 vCPUs (AMD EPYC), summing to 85 s.", "r²SCAN+U+rVV10 relaxation, 9 runs (spin-polarised): from 13 s (30 atoms, 24 k-points, 2 steps) to 4.4 min (60 atoms, 18 k-points, 13 steps) on 16 vCPUs (AMD EPYC), summing to 16 min.", "r²SCAN+U+rVV10 single point with band energies, 3 runs (60 atoms, 64 k-points, spin-polarised): from 3.4 min (bands at 30 k-points) to 5.0 min (bands at 94 k-points) on 16 vCPUs (AMD EPYC), summing to 12 min.", "Together these used 12 vCPU-hours."]}}